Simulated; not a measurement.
{"formula": "In4As3P", "space_group": "Pmm2", "property": "vacancy", "of": {"defect": "P vacancy", "charge": 0}, "method": {"name": "r²SCAN+rVV10 supercell, relaxed in a fixed cell", "program": "dft", "known_error": "In 25 pure metals the vacancy's energy was 0.3 eV from the measured one on average and up to 1.1 eV off, and five vacancies other than O's in compounds with a gap were 0.2 to 1.1 eV too low; no alloy or metallic compound was checked, and of magnetic compounds only two oxides, whose O vacancies were 0.3 and 0.9 eV too high."}, "notes": ["It is in a supercell of 64 atoms that repeats every 12.1 Å.", "In the compound the chemical potential of P is at most its element's, and wherever it is lower, the vacancy costs less by as much.", "This functional tends to spread electrons that may really be localised, with a distortion and a deep level, and no starting structure was made to localise one.", "Only the neutral defect was calculated, though in a crystal with a gap a charged one may cost less."], "caution": "Some of these results are doubtful; see the notes after them.", "values": {"formation_energy_with_its_atom_put_in_its_element_eV": 2.7, "the_same_with_no_atom_moved_eV": 2.71, "element_as": "black P (space group Cmce; measured enthalpies usually start from red P or else from white P, which lies higher)", "change_of_net_moment_muB": null}, "structure": {"cell": {"a": 4.264, "b": 8.531, "c": 6.032}, "sites": [["In", "1a", 0, 0, 0], ["In", "1b", 0, 0.5, 0.0151], ["In", "2h", 0.5, 0.2559, 0.4998], ["As", "1c", 0.5, 0, 0.2544], ["As", "2g", 0, 0.2536, 0.7538], ["P", "1d", 0.5, 0.5, 0.2532]], "relaxed_in": "r²SCAN+rVV10", "starting_structure": "a calculated one from the Materials Project"}, "ground_state": {"method": "r²SCAN+rVV10", "program": "dft", "energy_above_hull_meV_per_atom": 2, "magnetic_order": "none"}, "notes_on_the_results": {"notes": ["In the unrelaxed cell, electrons or holes crowd the bands, for which our own rough estimate has taken 0.48 eV off. Without such corrections, relaxing gains 0.25 eV.", "Relaxing moves the nearest atoms: 4 In by 0.06 to 0.39 Å inwards. The only distance that shortens by 0.4 Å or more, to under 3.6 Å, is In–In, from 4.16 to 3.58 Å.", "It has no moment in this cell, where both spins share an odd number of electrons equally, though a lone vacancy would have at least one unpaired. The crystal's gap in r²SCAN+rVV10 is 0.33 eV, and the vacancy leaves 1.0 electrons in the conduction band or near it. Electrons or holes crowd the band of so small a cell, and an estimate of that, 0.30 eV, has been taken off the energy. Even so, the vacancy's energy can lie 0.5 eV from a lone one's.", "A learned potential (PET-OMat) gave DFT its first guess, and found no other low minimum by pushing the atoms around this vacancy. From the undistorted crystal, DFT reached the same energy.", "The remaining notes are on the crystal's structure and ground state.", "In r²SCAN+rVV10, a gap as narrow as this crystal's is often half the real one, or less."]}, "run_times": {"this_property": ["The learned potential PET-OMat, relaxations of a supercell with a vacancy (63 atoms, 1 defect position): 33 s on 16 vCPUs (Intel Xeon).", "r²SCAN+rVV10 relaxation in a fixed cell, 3 runs (8 k-points): from 56 s (64 atoms, 4 steps) to 88 s (63 atoms, 5 steps) on 16 vCPUs (AMD EPYC), summing to 3.6 min.", "r²SCAN+rVV10 single point, 6 runs (63 atoms): from 53 s (8 k-points) to 2.7 min (8 k-points, spin-polarised) on 16 vCPUs (AMD EPYC), summing to 11 min.", "r²SCAN+rVV10 single point, 2 runs (8 atoms): 16 s (64 k-points) and 29 s (216 k-points) on 4 vCPUs (AMD EPYC).", "Together these used 4.1 vCPU-hours.", "Its runs, timed or not, include those on the perfect crystal, but not any shared ones behind its element's energy."]}}